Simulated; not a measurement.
{"formula": "InI2", "space_group": "Pnna", "property": "band gap", "method": {"name": "HSE06, without phonons or spin–orbit coupling, but for the values that name the coupling", "program": "dft", "known_error": "In our tests on 31 oxides and halides of Zn, Cd, Ga, In, Ge, Sn or Sb, HSE06's gap was nearly always narrower than the measured one, by 0.55 eV on average."}, "notes": ["The change that spin–orbit coupling makes to the gap is from HSE06 made self-consistent with it."], "structure": {"cell": {"a": 8.396, "b": 10.852, "c": 11.119}, "sites": [["In", "4c", 0.25, 0, 0.1769], ["In", "4d", 0.6558, 0.25, 0.25], ["I", "8e", 0.01, 0.5484, 0.8184], ["I", "8e", 0.1549, 0.6969, 0.4585]], "relaxed_in": "r²SCAN+rVV10", "starting_structure": "a measured one from the Crystallography Open Database"}, "values": {"band_gap_eV": 2.21, "gap_type": "direct", "valence_top_at": "Γ", "conduction_bottom_at": "Γ", "least_direct_gap_eV": 2.21, "band_gap_with_spin_orbit_eV": 2.17, "least_direct_gap_with_spin_orbit_eV": 2.17}, "ground_state": {"method": "r²SCAN+rVV10", "program": "dft", "energy_above_hull_meV_per_atom": 5, "band_gap_eV": 1.77, "band_gap_with_spin_orbit_eV": 1.73, "magnetic_order": "none"}, "run_times": {"this_property": ["HSE06 single point with band energies (24 atoms, 4 k-points, bands at 4 k-points): 40 s on 32 vCPUs (AMD EPYC).", "HSE06 single point (24 atoms, 4 k-points): 24 s on 32 vCPUs (AMD EPYC).", "HSE06+SOC single point (24 atoms, 4 k-points): 85 s on 32 vCPUs (AMD EPYC).", "Together these used 79 vCPU-minutes."]}}